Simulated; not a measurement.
{"formula": "Ca5Al", "space_group": "C2/m", "property": "relaxed structure and formation energy", "method": {"name": "r²SCAN", "program": "dft", "known_error": "On alloys and other crystals with few anions or none in our tests, it missed measured formation enthalpies by 0.05 eV per atom and volumes by 1.5% on average. Its competing phases and elements may have used any of our builds. Put on one zero, their energies agreed within 0.13 meV per atom in nine of ten, but about one magnetic run in fifty ended in another state."}, "notes": ["A learned potential took the relaxation's first steps, and DFT finished it. No distortion of lower symmetry was looked for, except any that an order of spins or orbitals brings, so the crystal may be unstable against one.", "The states at the Fermi level are averaged over about 0.1 eV.", "A label such as Ca1 counts that element's sites, in the structure's order.", "The formation energy is relative to fcc Ca and fcc Al."], "values": {"formation_energy_eV_per_atom": null, "energy_above_hull_meV_per_atom": null, "cohesive_energy_eV_per_atom": 2.39, "band_gap_eV": 0.0, "states_at_fermi_level_per_eV_per_atom": 0.69, "unenhanced_sommerfeld_coefficient_mJ_per_K2_per_mol_of_atoms": 1.62, "density_g_per_cm3": 1.7, "volume_Å3_per_atom": 37.06, "magnetic_order": "antiferromagnetic", "kind_of_order_is_decided_in_this_method": true, "net_moment_μB_per_formula_unit": 0.0, "dimensions_of_bonding": 3, "is_polar": false, "nearest_neighbours_Å": {"Ca–Al": 3.19, "Ca–Ca": 3.67}, "neighbours": {"Ca1": "12 Ca at 3.73 to 4.11 Å", "Ca2": "2 Al at 3.35 Å and 11 Ca at 3.67 to 4.22 Å", "Ca3": "2 Al at 3.19 Å (75° apart) and 10 Ca at 3.67 to 3.98 Å", "Al": "8 Ca (4 at 3.19 and 4 at 3.35 Å) [cube]"}, "shortest_distances_of_other_pairs_Å": {"Al–Al": 3.9}, "lowest_mixture_of_other_formulas": [{"formula": "Ca8Al3", "space_group": "P-1", "share_of_atoms": 0.611, "formation_energy_eV_per_atom": -0.185, "structure_is_from": "the Materials Project"}, {"formula": "Ca", "share_of_atoms": 0.389}], "energy_above_that_mixture_meV_per_atom": null}, "structure": {"cell": {"a": 13.268, "b": 3.901, "c": 9.301, "beta": 112.54}, "sites": [["Ca", "2a", 0, 0, 0], ["Ca", "4i", 0.3342, 0, 0.2137], ["Ca", "4i", 0.3665, 0, 0.6336], ["Al", "2c", 0, 0, 0.5]], "relaxed_in": "r²SCAN", "before_relaxation": {"source": "a calculated one from the Alexandria database", "space_group": "C2/m", "cell": {"a": 13.281, "b": 3.9, "c": 9.054, "beta": 111.33}, "sites": [["Ca", "2a", 0, 0, 0], ["Ca", "4i", 0.3335, 0, 0.2105], ["Ca", "4i", 0.3638, 0, 0.6348], ["Al", "2c", 0, 0, 0.5]]}}, "notes_on_the_results": {"notes": ["The hull is built from a list of measured and predicted phases of these elements, in the same method. Most of those were relaxed by a learned potential and then loosely by DFT, which in a few left the potential's cell as it was. Unlike the crystal, the competing phases and elements weren't searched for opposed orders of spins that no one atom holds, which could lower some of them.", "Another structure of this formula, one from OQMD in space group Pnma, lies 11 meV per atom below the crystal. That structure has 38.5 Å³ per atom, and is listed with 24 atoms in its primitive cell. On its own mesh of k-points, that structure's gap is zero in r²SCAN.", "Each spin is spread over several atoms or lies between them. The spin density's absolute value adds up to 2.03 μB per formula unit, and the moments within atomic spheres, without their signs, to 0.02. The state that counts as parallel spins has a net moment of 0.90 μB per formula unit, though part of that state's own spin density is opposed, so that its absolute value adds up to 1.55. DFT often gives a metal weak moments that the real one lacks, so this one's may not be real."]}, "run_times": {"relaxation_and_ground_state": ["The learned potential PET-MAD, first guess at the structure, which DFT may not use (6 atoms): 11 s on 4 vCPUs (AMD EPYC).", "r²SCAN single point, 7 runs (6 atoms): from 9 s (144 k-points, light settings) to 64 s (144 k-points, spin-polarised, light settings) on 4 vCPUs (Intel Xeon), summing to 3.5 min.", "r²SCAN single point, 3 runs (12 atoms, spin-polarised, light settings): from 21 s (90 k-points) to 38 s (72 k-points) on 16 vCPUs (Intel Xeon), summing to 88 s.", "r²SCAN relaxation, 3 runs (6 atoms, 6 steps): from 12 s (441 k-points) to 66 s (180 k-points, spin-polarised) on 16 vCPUs, summing to 2.3 min.", "r²SCAN single point, 16 runs (spin-polarised): from 19 s (6 atoms, 80 k-points, light settings) to 3.0 min (6 atoms, 441 k-points) on 4 vCPUs (Intel Xeon), summing to 18 min.", "r²SCAN relaxation (6 atoms, 441 k-points, spin-polarised, 5 steps): 8.9 min on 4 vCPUs (Intel Xeon).", "r²SCAN single point with band energies (6 atoms, 441 k-points, bands at 282 k-points, spin-polarised): 13 min on 4 vCPUs (Intel Xeon).", "Together these used 3.9 vCPU-hours."]}}